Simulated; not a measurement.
{"formula": "CrSbTe3", "space_group": "Pnma", "property": "Mössbauer parameters", "of": {"nucleus": "121Sb"}, "method": {"name": "r²SCAN+rVV10", "program": "dft", "known_error": "In our tests its isomer shifts missed 16 measured ones by 0.5 mm/s on average, and its quadrupole couplings missed 83 measured ones of various elements, three of them Sb's, by 10% in the median."}, "notes": ["The parameters are for atoms at rest. Velocities are for the γ ray of 37.13 keV. The coupling is eQVzz, for the ground level's tabulated quadrupole moment Q of −543 mb (Stone, IAEA, INDC(NDS)-0833, 2021).", "The hyperfine field rests on the calculated magnetic order, leaves out its orbital and dipolar parts, and isn't given as a value. At Sb in Pd₂MnSb it was 15% too large (Phys. Rev. C 13, OSTI 7362589).", "The isomer shift is against InSb, from the density at the nucleus by a straight line that is fitted to the measured shifts of 16 sites. In our tests that line put InSb itself at +0.47 mm/s, and not at zero. How well it ranks similar crystals hasn't been tested.", "Spin–orbit coupling is left out, which can move the gradients at and beside Sb and Te. In our tests it moved some heavy elements' by next to nothing, and Bi's in Bi₂Se₃ by over half.", "The gradients are those of the magnetic state, whose order, uneven filling of the orbitals or slight distortion can give a site a gradient or an asymmetry that the structure's symmetry forbids.", "The remaining notes are on the crystal's structure and ground state.", "Without a U, the gap in r²SCAN+rVV10 of a compound with moments on an open d shell can be several times too narrow.", "With spin–orbit coupling a gap in r²SCAN+rVV10 is usually too narrow, so it needn't be nearer the real one than the gap without.", "r²SCAN+rVV10 can choose the wrong magnetic order, or give one to a crystal that really has none."], "caution": "The crystal's structure or ground state is in some doubt; see the notes after the results.", "values": {"sites": {"Sb": {"isomer_shift_mm_per_s": -4.99, "quadrupole_coupling_mm_per_s": 6.36, "Vzz_1e21_V_per_m2": -14.5, "asymmetry": 0.29, "contact_hyperfine_field_T": null}}}, "structure": {"cell": {"a": 9.963, "b": 4.102, "c": 14.308}, "sites": [["Cr", "4c", 0.1605, 0.25, 0.0421], ["Sb", "4c", 0.0273, 0.25, 0.6553], ["Te", "4c", 0.1713, 0.25, 0.4787], ["Te", "4c", 0.2877, 0.25, 0.2125], ["Te", "4c", 0.4954, 0.25, 0.6083]], "relaxed_in": "r²SCAN+rVV10", "starting_structure": "a guess, made by putting other elements into another crystal's structure, and relaxing or resizing it with learned potentials"}, "ground_state": {"method": "r²SCAN+rVV10", "program": "dft", "energy_above_hull_meV_per_atom": 2, "magnetic_order": "antiferromagnetic"}, "notes_on_the_results": {"notes": ["At Sb the calculation gives a contact hyperfine field of size 0.1 to 5.7 T.", "By Löwdin's projections, Sb's valence shell holds 1.89 s and 2.78 p electrons, of which the p orbital along the axis of Vzz holds 1.02 electrons, and the two across it 0.88 each on average. These counts move charge from anions to cations, so they compare only between sites with like neighbours, and to about 0.03 electron. In our tests an imbalance of under 0.2 electron followed the gradient poorly. In a few test crystals an s electron was worth about −19 mm/s of shift, and a p electron +1.", "The remaining notes are on the crystal's structure and ground state.", "The ground state's band edges weren't searched for again with spin–orbit coupling, so its gap with that may be too wide."]}, "run_times": {"this_property": ["r²SCAN+rVV10 single point with electric field gradients (40 atoms, 40 k-points, spin-polarised): 5.0 min on 16 vCPUs (AMD EPYC).", "r²SCAN+rVV10 single point (40 atoms, 40 k-points, spin-polarised): 6.1 min on 16 vCPUs (AMD EPYC).", "Together these used 3.0 vCPU-hours."]}}